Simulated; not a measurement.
{"material": "Ni(001) on RuO₂(101) (rutile structure)", "family": "metal films on metallic oxides", "design": {"metal": "Ni(001)", "substrate": "RuO2(101)"}, "interface": "Ni(001) on RuO₂(101) (rutile structure)", "metal_structure": "fcc", "model": "A clean film on a clean face, at 0 K. It is strained to a common cell with at least six of its atoms to a layer, and never to a smaller one or a multiple of that, even where the two lattices match, so it usually meets the face at many different sites. The work of adhesion is the work to part them, or twice the metal's surface energy if that is less. The contact angle follows from it by the Young–Dupré equation.", "method": "r²SCAN+rVV10 with PAW at 450 eV, in the DFT code. The learned potential PET-MAD searched for the face's reconstruction and the film's placing, and DFT relaxed the lowest that it found, with the ceramic's lower half held and the film's outer layers rigid. There is no dipole correction. Each material's crystal and surface energy, and an insulator's band edges, were calculated once beforehand, and aren't among this design's timed runs.", "check_against_measurements": {"summary": "No measurement of wetting was found for these crystals, so the values are unchecked. On insulating oxides and halides, the same method's changes were 0.73 J/m² off, against 0.84 for predicting none.", "properties": {}}, "known_limit": "There is no Hubbard U, and no spin unless the metal is a magnet, so the oxide's metal ions at the cut face may be poorly described.", "warnings": ["The pair was screened for reactions by a potential with no spin, which can miss this metal's."], "caution": "Some of these results are doubtful; see the notes after them.", "work_of_adhesion_J_per_m2": 2.97, "work_to_part_J_per_m2": 2.97, "work_to_part_before_sides_relax_J_per_m2": 3.8, "work_to_part_by_PET_MAD_J_per_m2": 2.61, "given_back_as_sides_relax_J_per_m2": {"film": 0.18, "ceramic": 0.64}, "contact_angle_degrees": 89, "metal_surface_energy_J_per_m2": 2.91, "ceramic_surface_energy_mean_of_both_faces_J_per_m2": 1.82, "first_layer_above_highest_ceramic_atom_angstrom": 1.4, "first_layer_to_nearest_ceramic_atom": {"Ni–O": {"least_angstrom": 1.79, "mean_angstrom": 2.07, "film_atoms": 12, "film_atoms_near_the_least": 10, "near_means_within_angstrom": 0.35}, "Ni–Ru": {"least_angstrom": 2.5, "mean_angstrom": 2.68, "film_atoms": 12, "film_atoms_near_the_least": 9, "near_means_within_angstrom": 0.35}}, "in_the_top_angstrom_of_a_cell_of_the_bare_face": "2 O and 2 Ru", "area_angstrom2": 72.9, "film_principal_strains": [0.0499, -0.0369], "angle_as_laid_between_film_shortest_in_plane_bond_and_face_shortest_repeat_degrees": 22.1, "k_mesh": [5, 2, 1], "crystals": ["RuO₂ is indexed in P42/mnm, with a = 4.467 Å, c = 3.104 Å, as DFT relaxed it. It started from the Crystallography Open Database's entry 9007541, which PET-MAD relaxed first."], "structure_relaxed_by_PET_MAD": {"cell_angstrom": [[-5.439, 0.0, 0.0], [0.0, -13.401, 0.0], [0.0, 0.0, 26.817]], "elements": ["O", "O", "O", "O", "O", "O", "Ru", "Ru", "Ru", "Ru", "Ru", "Ru", "O", "O", "O", "O", "O", "O", "O", "O", "O", "O", "O", "O", "Ru", "Ru", "Ru", "Ru", "Ru", "Ru", "O", "O", "O", "O", "O", "O", "O", "O", "O", "O", "O", "O", "Ru", "Ru", "Ru", "Ru", "Ru", "Ru", "O", "O", "O", "O", "O", "O", "O", "O", "O", "O", "O", "O", "Ru", "Ru", "Ru", "Ru", "Ru", "Ru", "O", "O", "O", "O", "O", "O", "Ni", "Ni", "Ni", "Ni", "Ni", "Ni", "Ni", "Ni", "Ni", "Ni", "Ni", "Ni", "Ni", "Ni", "Ni", "Ni", "Ni", "Ni", "Ni", "Ni", "Ni", "Ni", "Ni", "Ni", "Ni", "Ni", "Ni", "Ni", "Ni", "Ni", "Ni", "Ni", "Ni", "Ni", "Ni", "Ni", "Ni", "Ni", "Ni", "Ni", "Ni", "Ni", "Ni", "Ni", "Ni", "Ni", "Ni", "Ni"], "positions_angstrom": [[-4.715, -5.763, 5.501], [-4.715, -1.296, 5.501], [-4.715, -10.23, 5.501], [-1.996, -5.409, 5.5], [-1.996, -0.942, 5.5], [-1.996, -9.876, 5.5], [-3.49, -9.053, 6.234], [-3.49, -4.586, 6.234], [-3.49, -0.119, 6.234], [-0.77, -6.584, 6.234], [-0.77, -2.117, 6.234], [-0.77, -11.05, 6.234], [-2.409, -7.6, 6.985], [-2.409, -3.133, 6.985], [-2.409, -12.066, 6.985], [-5.129, -8.037, 6.985], [-5.129, -3.57, 6.985], [-5.129, -12.504, 6.985], [-0.999, -5.828, 7.987], [-0.999, -1.361, 7.987], [-0.999, -10.294, 7.987], [-3.719, -5.341, 7.987], [-3.719, -0.874, 7.987], [-3.719, -9.808, 7.987], [-5.311, -8.917, 8.744], [-5.311, -4.45, 8.744], [-5.311, -13.384, 8.744], [-2.591, -6.719, 8.743], [-2.591, -2.252, 8.743], [-2.591, -11.186, 8.743], [-4.193, -7.57, 9.532], [-4.193, -3.103, 9.532], [-4.193, -12.037, 9.532], [-1.473, -8.065, 9.532], [-1.473, -3.598, 9.532], [-1.473, -12.532, 9.532], [-2.773, -5.849, 10.524], [-2.768, -1.368, 10.514], [-2.758, -10.314, 10.517], [-0.045, -5.326, 10.529], [-0.048, -0.856, 10.515], [-0.047, -9.797, 10.515], [-1.644, -8.936, 11.319], [-1.649, -4.478, 11.31], [-1.65, 0.012, 11.305], [-4.377, -6.7, 11.338], [-4.361, -2.224, 11.311], [-4.352, -11.181, 11.293], [-0.532, -7.562, 12.096], [-0.512, -3.092, 12.087], [-0.514, -12.03, 12.08], [-3.245, -8.077, 12.09], [-3.26, -3.624, 12.066], [-3.223, -12.525, 12.1], [-4.576, -5.861, 13.154], [-4.549, -1.315, 13.069], [-4.491, -10.313, 13.027], [-1.844, -5.382, 13.062], [-1.845, -0.875, 13.036], [-1.792, -9.783, 13.112], [-3.44, -8.979, 13.868], [-3.401, -4.495, 13.872], [-3.388, -13.458, 13.916], [-0.772, -6.713, 13.914], [-0.716, -2.171, 13.839], [-0.603, -11.099, 13.855], [-2.43, -7.511, 14.713], [-2.177, -3.175, 14.493], [-2.008, -12.187, 14.741], [-5.111, -8.265, 14.639], [-4.866, -3.425, 14.691], [-4.944, -12.53, 14.683], [-7.517, -3.091, 16.25], [-5.127, -2.025, 16.085], [-8.452, -0.897, 16.205], [-6.552, -5.307, 16.181], [-9.819, -4.334, 16.206], [-7.894, -8.694, 16.148], [-5.48, -7.375, 16.184], [-8.649, -6.341, 15.958], [-7.156, -10.929, 16.099], [-4.923, -9.76, 15.895], [-6.287, -13.349, 15.835], [-9.405, -11.992, 16.141], [-9.099, -2.536, 17.913], [-6.79, -1.416, 17.852], [-4.627, -0.304, 17.822], [-8.181, -4.79, 17.881], [-5.914, -3.657, 17.911], [-9.509, -8.128, 17.877], [-7.235, -7.004, 17.864], [-4.953, -5.89, 17.899], [-8.682, -10.349, 17.826], [-6.355, -9.255, 17.844], [-7.736, -12.601, 17.853], [-5.491, -11.461, 17.834], [-7.496, -3.098, 19.584], [-5.229, -1.982, 19.584], [-8.402, -0.865, 19.584], [-6.589, -5.332, 19.584], [-9.762, -4.215, 19.584], [-7.949, -8.682, 19.584], [-5.682, -7.565, 19.584], [-8.856, -6.448, 19.584], [-7.042, -10.916, 19.584], [-4.776, -9.799, 19.584], [-6.136, -13.149, 19.584], [-9.309, -12.032, 19.584], [-9.082, -2.54, 21.317], [-6.816, -1.423, 21.317], [-4.549, -0.306, 21.317], [-8.176, -4.773, 21.317], [-5.909, -3.657, 21.317], [-9.536, -8.124, 21.317], [-7.269, -7.007, 21.317], [-5.003, -5.89, 21.317], [-8.629, -10.357, 21.317], [-6.362, -9.24, 21.317], [-7.722, -12.591, 21.317], [-5.456, -11.474, 21.317]]}, "structure_relaxed_by_DFT": {"cell_angstrom": [[-5.439, 0.0, 0.0], [0.0, -13.401, 0.0], [0.0, 0.0, 26.817]], "elements": ["O", "O", "O", "O", "O", "O", "Ru", "Ru", "Ru", "Ru", "Ru", "Ru", "O", "O", "O", "O", "O", "O", "O", "O", "O", "O", "O", "O", "Ru", "Ru", "Ru", "Ru", "Ru", "Ru", "O", "O", "O", "O", "O", "O", "O", "O", "O", "O", "O", "O", "Ru", "Ru", "Ru", "Ru", "Ru", "Ru", "O", "O", "O", "O", "O", "O", "O", "O", "O", "O", "O", "O", "Ru", "Ru", "Ru", "Ru", "Ru", "Ru", "O", "O", "O", "O", "O", "O", "Ni", "Ni", "Ni", "Ni", "Ni", "Ni", "Ni", "Ni", "Ni", "Ni", "Ni", "Ni", "Ni", "Ni", "Ni", "Ni", "Ni", "Ni", "Ni", "Ni", "Ni", "Ni", "Ni", "Ni", "Ni", "Ni", "Ni", "Ni", "Ni", "Ni", "Ni", "Ni", "Ni", "Ni", "Ni", "Ni", "Ni", "Ni", "Ni", "Ni", "Ni", "Ni", "Ni", "Ni", "Ni", "Ni", "Ni", "Ni"], "positions_angstrom": [[-4.715, -5.763, 5.501], [-4.715, -1.296, 5.501], [-4.715, -10.23, 5.501], [-1.996, -5.409, 5.5], [-1.996, -0.942, 5.5], [-1.996, -9.876, 5.5], [-3.49, -9.053, 6.234], [-3.49, -4.586, 6.234], [-3.49, -0.119, 6.234], [-0.77, -6.584, 6.234], [-0.77, -2.117, 6.234], [-0.77, -11.05, 6.234], [-2.409, -7.6, 6.985], [-2.409, -3.133, 6.985], [-2.409, -12.066, 6.985], [-5.129, -8.037, 6.985], [-5.129, -3.57, 6.985], [-5.129, -12.504, 6.985], [-0.999, -5.828, 7.987], [-0.999, -1.361, 7.987], [-0.999, -10.294, 7.987], [-3.719, -5.341, 7.987], [-3.719, -0.874, 7.987], [-3.719, -9.808, 7.987], [-5.311, -8.917, 8.744], [-5.311, -4.45, 8.744], [-5.311, -13.384, 8.744], [-2.591, -6.719, 8.743], [-2.591, -2.252, 8.743], [-2.591, -11.186, 8.743], [-4.193, -7.57, 9.532], [-4.193, -3.103, 9.532], [-4.193, -12.037, 9.532], [-1.473, -8.065, 9.532], [-1.473, -3.598, 9.532], [-1.473, -12.532, 9.532], [-2.763, -5.846, 10.526], [-2.752, -1.362, 10.522], [-2.751, -10.304, 10.519], [-0.033, -5.336, 10.53], [-0.03, -0.865, 10.522], [-0.036, -9.805, 10.522], [-1.645, -8.936, 11.317], [-1.645, -4.486, 11.305], [-1.638, 0.009, 11.31], [-4.381, -6.707, 11.336], [-4.355, -2.227, 11.311], [-4.354, -11.177, 11.297], [-0.531, -7.58, 12.094], [-0.506, -3.111, 12.091], [-0.509, -12.044, 12.093], [-3.247, -8.072, 12.086], [-3.258, -3.627, 12.057], [-3.212, -12.51, 12.098], [-4.578, -5.872, 13.154], [-4.539, -1.334, 13.079], [-4.51, -10.313, 13.048], [-1.843, -5.375, 13.068], [-1.834, -0.861, 13.064], [-1.814, -9.77, 13.117], [-3.464, -8.981, 13.87], [-3.433, -4.498, 13.858], [-3.422, -13.445, 13.892], [-0.784, -6.688, 13.919], [-0.739, -2.183, 13.843], [-0.649, -11.076, 13.87], [-2.48, -7.521, 14.714], [-2.248, -3.153, 14.482], [-2.111, -12.125, 14.754], [-5.142, -8.26, 14.644], [-4.932, -3.49, 14.676], [-4.974, -12.52, 14.686], [-7.528, -3.035, 16.256], [-5.178, -1.982, 16.132], [-8.479, -0.872, 16.268], [-6.566, -5.278, 16.229], [-9.798, -4.274, 16.251], [-7.906, -8.684, 16.19], [-5.574, -7.388, 16.227], [-8.728, -6.345, 16.03], [-7.142, -10.902, 16.164], [-4.944, -9.744, 15.975], [-6.289, -13.279, 15.942], [-9.39, -11.969, 16.178], [-9.112, -2.512, 17.945], [-6.806, -1.387, 17.895], [-4.628, -0.281, 17.855], [-8.186, -4.748, 17.917], [-5.927, -3.624, 17.934], [-9.526, -8.095, 17.901], [-7.248, -6.96, 17.895], [-4.973, -5.86, 17.924], [-8.687, -10.312, 17.87], [-6.378, -9.225, 17.898], [-7.749, -12.569, 17.896], [-5.49, -11.429, 17.87], [-7.51, -3.065, 19.641], [-5.244, -1.948, 19.641], [-8.417, -0.832, 19.641], [-6.604, -5.299, 19.641], [-9.776, -4.182, 19.641], [-7.963, -8.649, 19.641], [-5.697, -7.532, 19.641], [-8.87, -6.415, 19.641], [-7.057, -10.882, 19.641], [-4.79, -9.766, 19.641], [-6.15, -13.116, 19.641], [-9.323, -11.999, 19.641], [-9.097, -2.507, 21.374], [-6.83, -1.39, 21.374], [-4.564, -0.273, 21.374], [-8.19, -4.74, 21.374], [-5.924, -3.624, 21.374], [-9.55, -8.091, 21.374], [-7.284, -6.974, 21.374], [-5.017, -5.857, 21.374], [-8.643, -10.324, 21.374], [-6.377, -9.207, 21.374], [-7.737, -12.558, 21.374], [-5.47, -11.441, 21.374]]}, "notes_on_the_results": {"warnings": ["Some of the ceramic's atoms have moments in the joined cell, so its bare slab was relaxed with spin too, from those moments. That lowered it by 0.05 J/m², with moments that ended at up to 0.58 μB. The work to part allows for this, though only roughly, since the two cells' moments needn't be arranged alike. The ceramic's surface energy doesn't."]}, "run_times": ["search of a film's placings with PET-MAD (120 atoms): 122 s on 16 vCPUs (AMD EPYC).", "r²SCAN+rVV10 relaxation of a slab (120 atoms): 885 s on 60 vCPUs (AMD EPYC).", "r²SCAN+rVV10 relaxation of a slab, 5 runs (48 to 72 atoms): 96 to 1,658 s each on 16 vCPUs (AMD EPYC)."]}